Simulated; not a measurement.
{"film": "amorphous In–Ga–Zn oxide (In:Ga:Zn = 2:3:1)", "defect": "one added H", "series": "Added H atoms in amorphous In–Ga–Zn oxide (In:Ga:Zn = 2:3:1), from site to site", "method": "Plane-wave PAW DFT in our DFT code, at the one k-point (¼, ¼, ¼) and at the film's own fixed lattice. r²SCAN found the structures, with the middle of a smooth cutoff at 330 eV in the searches and then at 540 eV. HSE06, DD-PBE0 and HISS are single points at those structures, at 510 eV. DD-PBE0 has 1/ε∞ = 0.282 of exact exchange, by the film's calculated ε∞, and HISS is a double range-separated hybrid. An even number of electrons was relaxed without spin, and then tested for a lower magnetic state in r²SCAN, but in the hybrids only at saddles with a narrow gap. \"HSE06, relaxed\" is no single point, but has each structure converged again in HSE06. At each charge DFT relaxed starting structures about the site, and for a full shell that stayed there a learned potential proposed more. The lowest form at the site was taken, which needn't be the lowest in the cell. Where hops were searched, it then settled, step by step, into any lower minimum that it reaches with its electrons kept, either over less than 0.2 eV or, if that minimum is no hop away, by a way no higher than its lowest hop. Values are for the settled form unless they say otherwise. H was searched throughout one sphere, of radius 3.5 Å about an O, so its forms lie at different places. At +1 it's a hydroxyl. At −1 it was searched as H⁻ on metal, and separately as a hydroxyl beside two electrons that metals trap within 4.2 Å of the H, and a level takes the lower of those in each method unless it says otherwise. That second search mostly began by drawing two metals together as the O between them made way. It had no learned potential, hops or settling, so how fast its form arises is unknown, and charge 0 wasn't started from it. A hop moves an O or H by over 1.5 Å to another site, or changes what an H is bonded to. It keeps any trapped electrons at every minimum and saddle on its way, and in r²SCAN has a barrier back of at least 0.15 eV. Its barrier is r²SCAN's highest saddle over the start, with no zero-point energy or correction for images. Where it has several, those within 0.1 eV of that one were tested too, and some lower ones, as where its prefactor is large. Its rate adds the waiting time over any of them that lengthens the wait by a quarter or more in some method. An untested one may still be the slowest. A rate is along that one way, and counts no time in any minimum but the start. A hop's end may fall further. A single hop may be undone, so these aren't the activation energies of diffusion. Climbing-image nudged elastic bands (NEBs) ran towards the likeliest neighbouring minima. A saddle was sought at each hump, and any that converged was relaxed down both sides, until saddles, or NEBs with no hump, joined the two ends, or a few rounds had run. The lowest hops found are given, with each sort of end in turn. Rates are from harmonic transition-state theory with quantum modes and no thermal expansion, times Skodje and Truhlar's tunnelling factor for a parabolic barrier. A prefactor is one saddle's rate divided by exp(−barrier/kT), so it includes the zero-point energy, which the barrier leaves out. Every method's rate has r²SCAN's prefactor, in which any other mode within 15 cm⁻¹ of zero counts as 15. The modes are the whole cell's, at the lower cutoff. Structures and charges are r²SCAN's. In, Ga and Zn count as bonded to O within 2.65, 2.35 and 2.5 Å, and to H within 2.45, 2.2 and 2.25. A bond to O is broken or made if it passes that by 0.15 Å on both sides. Coordinates are in Å from the O, the vacant site, the H or the middle of two H.", "film's_making": "The film is modelled by 8 cubic, periodic and stoichiometric cells of 174 atoms, with no surface and no hydrogen of their own. A learned potential cooled each from a melt, at 10 K/ps from 1,900 to 700 K, at no pressure. r²SCAN relaxed the cells to zero pressure, though a cube keeps a shear stress of about 1 GPa, and aged them: it put a vacancy (neutral, and +2) or a proton at each O, or a hydride beside each metal atom, relaxed, undid that and relaxed again, and kept any form that was over 0.04 eV lower with no O–O or metal–metal bond. A wider search can still find lower ones. A sputtered or ALD film isn't made so, and its structure may differ.", "known_errors": "At 34 sites r²SCAN's search was repeated with twice the effort and another seed. Of their 50 lowest barriers, 37 stayed within 0.05 eV. The rest moved by a median of 24%, and three several-fold, mostly as the defect began in another form. At the full cutoff and with opposite finite differences, 12 hops' r²SCAN prefactors moved by 0.08 of a decade (root mean square; 20%), but the harmonic approximation itself wasn't tested. Converged again in cells eight times as large, in r²SCAN at the lower cutoff, 61 barriers moved by 0.10 eV (root mean square; 12% of their mean), and most where the defect rearranges the film widely. Nine more had saddles whose filled level lay over r²SCAN's conduction edge or within 0.3 eV of it, and at least four of those ionised. Even with their electrons kept at the defect, the nine fell by 25% on average (17% in HSE06 at those structures), and two by over 75%. At the same structures, 31 r²SCAN barriers differed in VASP by 0.05 eV (root mean square; 6%). Against the RPA at the same structures, 36 barriers of defects with H were on average 12% lower in r²SCAN, and 7 to 8% in HSE06 and DD-PBE0, while HISS's scattered by 12%. For 24 of bare vacancies, the root mean square difference was 5% in HSE06 and DD-PBE0, 10% in r²SCAN and 14% in HISS. ", "lab_check": "We found no measurement of single hops in a film, or of H⁻'s, so only H⁺'s long-range diffusion was tested. For H⁺ in crystalline In₂O₃, HSE06's diffusivity at 450 °C was 6 times the measured one, within our bar of 30 times, but its activation energy was 44% (0.21 eV) too high, which misses our bar of 25%. In amorphous InGaZnO₄, HSE06's diffusivity (a geometric mean of eight cells) was off from four measured ones by a factor of 12 (from the logarithms' root mean square), within the bar of 30, being about 12 times too low at 100 °C and 19 times too high at 400. Its activation energy was 54% (0.44 eV) over the slope through those four, which misses the bar of 25%, and the other methods' were 46 to 68% over. The search was widened after the first comparison, in which HSE06 had a factor of 14 and 61%. The four are from one study, by way of a later paper's figure, of films rich in H whose ratio we took to be 1:1:1, and don't lie on one line: deuterium's slope up to 200 °C is 0.89 eV, and H's from 300 °C is 1.29. In crystalline ZnO, where we set no bar as measured slopes disagree, HSE06's diffusivity at 300 °C was about 85 times two measured ones, which traps may lower. Models of films' anneals and transistors' drift that were built on like calculations have missed their tests against measurements.", "cell": {"atoms": "In24 Ga36 Zn12 O102", "side_Å": 12.92, "film's_density_g/cm³": 5.81}, "site": "cell 8, site 164, an O that was chosen at random, apart from its cell's others", "charges": [{"charge": "+1", "start": {"hydrogen_is": "a hydroxyl", "hydrogen": [{"nearest_O_Å": 1.023, "next_O_Å": 1.49, "between_those_O_Å": 2.51, "nearest_O's_metals": "Ga at 1.86 Å (4 O), In at 2.11 Å (6 O)", "Bader_charge_e": 0.63}]}, "search": "15 relaxations at neighbouring places, 22 NEBs and 35 saddles", "hops": [{"hop": "the proton moves to another O", "saddles_on_the_way": 1, "at_the_highest": "a rearrangement on the way", "H_moves_Å": [2.05], "film's_change": {"furthest_move": "Ga by 0.95 Å", "move_over_0.5_Å": "1 Ga", "bonds_broken": "1 Ga–O", "bonds_made": "1 Ga–O"}, "saddle": {"its_unstable_mode_moves_most": "Ga", "hydrogen": [{"nearest_O_Å": 0.993, "next_O_Å": 1.67, "between_those_O_Å": 2.62, "nearest_O's_metals": "Ga at 1.86 Å (4 O), In at 2.14 Å (6 O)", "Bader_charge_e": 0.62}], "moving_O's_metals": "Zn at 1.94 Å (4 O), Zn at 1.96 Å (4 O), In at 2.11 Å (6 O)", "atoms_within_3.5_Å_of_the_moving_O_xyz": "O 0.00 0.00 0.00; Zn -1.72 0.91 0.00; Zn -0.64 -1.48 1.12; In 1.39 0.51 -1.50; Ga 1.33 0.69 1.91; O 0.60 2.24 1.38; O -2.17 -0.22 1.75; O 0.33 -0.63 2.77; O 2.41 -1.21 -0.98; O -0.18 -0.69 -3.12; O 2.96 0.16 1.39; O -2.58 0.98 -1.83; O 0.07 1.93 -2.81", "imaginary_wavenumber_cm⁻¹": 118}, "end": {"hydrogen_is": "a hydroxyl", "hydrogen": [{"nearest_O_Å": 1.063, "next_O_Å": 1.4, "between_those_O_Å": 2.44, "nearest_O's_metals": "Ga at 1.86 Å (4 O), In at 2.11 Å (6 O)", "Bader_charge_e": 0.64}]}, "end_over_the_start_eV": {"r²SCAN": 0.28, "HSE06": 0.28, "DD-PBE0": 0.27, "HISS": 0.26, "HSE06, relaxed": 0.3}, "barrier_eV": {"r²SCAN": 0.45, "HSE06": 0.44, "DD-PBE0": 0.43, "HISS": 0.4, "HSE06, relaxed": 0.45}, "barrier's_range_across_methods": {"eV": 0.06, "percent_of_their_mean": 13}, "zero-point_change_eV": 0.01, "rates": {"100 °C": {"prefactor_THz": 6.2, "log10_of_the_rate_per_second": {"r²SCAN": 6.7, "HSE06": 6.9, "DD-PBE0": 7.0, "HISS": 7.4, "HSE06, relaxed": 6.7}, "range_in_decades": 0.8, "H's_rate_over_D's": 0.9}, "250 °C": {"prefactor_THz": 7.7, "log10_of_the_rate_per_second": {"r²SCAN": 8.6, "HSE06": 8.7, "DD-PBE0": 8.8, "HISS": 9.1, "HSE06, relaxed": 8.5}, "range_in_decades": 0.5, "H's_rate_over_D's": 0.9}, "400 °C": {"prefactor_THz": 8.7, "log10_of_the_rate_per_second": {"r²SCAN": 9.6, "HSE06": 9.7, "DD-PBE0": 9.7, "HISS": 10.0, "HSE06, relaxed": 9.5}, "range_in_decades": 0.4, "H's_rate_over_D's": 0.9}}}, {"hop": "the proton moves to another O", "saddles_on_the_way": 1, "H_moves_Å": [0.89], "film's_change": {"furthest_move": "O by 1.21 Å", "move_over_0.5_Å": "5 O", "bonds_broken": "1 In–O and 2 Zn–O", "bonds_made": "2 In–O and 3 Ga–O"}, "saddle": {"its_unstable_mode_moves_most": "O", "hydrogen": [{"nearest_O_Å": 1.009, "next_O_Å": 1.65, "between_those_O_Å": 2.51, "nearest_O's_metals": "In at 2.04 Å (4 O), In at 2.21 Å (5 O), In at 2.35 Å (6 O)", "Bader_charge_e": 0.62}], "moving_O's_metals": "Ga at 1.77 Å (4 O), In at 2.07 Å (6 O)", "atoms_within_3.5_Å_of_the_moving_O_xyz": "O 0.00 0.00 0.00; H 0.02 0.51 1.57; Ga -1.24 1.17 -0.48; In 0.65 -1.65 1.07; O 0.37 0.22 2.47; O 1.75 -2.01 -0.84; O 2.49 1.04 -0.92; O -2.75 0.18 -0.73; O -0.33 2.22 -1.78; O 2.63 -0.68 1.26; O -1.37 2.62 0.65; O -1.01 -2.83 0.68; Ga 1.39 1.69 -2.26; In 0.64 -1.76 -2.65; Ga 3.16 -0.72 -0.65; Zn -2.69 -1.71 -1.25", "imaginary_wavenumber_cm⁻¹": 111}, "end": {"hydrogen_is": "a hydroxyl", "hydrogen": [{"nearest_O_Å": 0.985, "next_O_Å": 1.68, "between_those_O_Å": 2.5, "nearest_O's_metals": "Ga at 1.83 Å (4 O), In at 2.21 Å (6 O)", "Bader_charge_e": 0.6}]}, "end_over_the_start_eV": {"r²SCAN": 0.64, "HSE06": 0.52, "DD-PBE0": 0.5, "HISS": 0.37, "HSE06, relaxed": 0.53}, "barrier_eV": {"r²SCAN": 1.04, "HSE06": 1.01, "DD-PBE0": 1.0, "HISS": 0.95, "HSE06, relaxed": 1.02}, "barrier's_range_across_methods": {"eV": 0.09, "percent_of_their_mean": 9}, "zero-point_change_eV": 0.01, "rates": {"100 °C": {"prefactor_THz": 2.4, "log10_of_the_rate_per_second": {"r²SCAN": -1.7, "HSE06": -1.2, "DD-PBE0": -1.1, "HISS": -0.4, "HSE06, relaxed": -1.5}, "range_in_decades": 1.2, "H's_rate_over_D's": 1.0}, "250 °C": {"prefactor_THz": 2.7, "log10_of_the_rate_per_second": {"r²SCAN": 2.4, "HSE06": 2.7, "DD-PBE0": 2.8, "HISS": 3.3, "HSE06, relaxed": 2.6}, "range_in_decades": 0.9, "H's_rate_over_D's": 1.0}, "400 °C": {"prefactor_THz": 2.8, "log10_of_the_rate_per_second": {"r²SCAN": 4.7, "HSE06": 4.9, "DD-PBE0": 5.0, "HISS": 5.3, "HSE06, relaxed": 4.8}, "range_in_decades": 0.7, "H's_rate_over_D's": 1.0}}}, {"hop": "the proton moves to another O", "saddles_on_the_way": 1, "H_moves_Å": [4.61], "film's_change": {"furthest_move": "O by 0.96 Å", "move_over_0.5_Å": "2 O", "bonds_broken": "1 Zn–O", "bonds_made": "1 Ga–O and 1 Zn–O"}, "saddle": {"its_unstable_mode_moves_most": "H", "hydrogen": [{"nearest_O_Å": 1.227, "next_O_Å": 1.24, "between_those_O_Å": 2.45, "nearest_O's_metals": "Ga at 1.90 Å (4 O), In at 2.20 Å (6 O), Ga at 2.26 Å (5 O)", "Bader_charge_e": 0.59}], "atoms_within_3.5_Å_of_the_moving_H_xyz": "H 0.00 0.00 0.00; O 0.65 -0.76 0.71; O -0.44 0.81 -0.83; Ga 1.31 0.67 -1.50; Ga -0.81 0.04 2.24; Ga 0.95 -2.28 -0.39; O 1.99 1.64 -0.08; O -1.97 1.13 1.29; Zn -2.10 -0.08 -1.64; O 1.90 -1.10 -1.57; In -0.64 2.72 0.23; In 2.40 0.30 1.52; O 0.72 0.92 2.74; O -1.46 -1.69 1.98; O -2.96 -1.32 -0.36; O -1.05 -1.19 -2.86; O -0.60 -3.25 -0.32; Ga -2.09 -2.68 0.49", "imaginary_wavenumber_cm⁻¹": 937}, "end": {"hydrogen_is": "a hydroxyl", "hydrogen": [{"nearest_O_Å": 1.01, "next_O_Å": 1.55, "between_those_O_Å": 2.48, "nearest_O's_metals": "Ga at 1.89 Å (4 O), Zn at 2.11 Å (4 O), In at 2.33 Å (6 O)", "Bader_charge_e": 0.61}]}, "end_over_the_start_eV": {"r²SCAN": 0.57, "HSE06": 0.62, "DD-PBE0": 0.63, "HISS": 0.68, "HSE06, relaxed": 0.64}, "barrier_eV": {"r²SCAN": 1.07, "HSE06": 1.12, "DD-PBE0": 1.15, "HISS": 1.23, "HSE06, relaxed": 1.15}, "barrier's_range_across_methods": {"eV": 0.16, "percent_of_their_mean": 14}, "zero-point_change_eV": -0.1, "rates": {"100 °C": {"prefactor_THz": 480.0, "log10_of_the_rate_per_second": {"r²SCAN": 0.3, "HSE06": -0.5, "DD-PBE0": -0.8, "HISS": -1.9, "HSE06, relaxed": -0.8}, "range_in_decades": 2.2, "H's_rate_over_D's": 3.6}, "250 °C": {"prefactor_THz": 170.0, "log10_of_the_rate_per_second": {"r²SCAN": 3.9, "HSE06": 3.4, "DD-PBE0": 3.2, "HISS": 2.4, "HSE06, relaxed": 3.2}, "range_in_decades": 1.6, "H's_rate_over_D's": 2.4}, "400 °C": {"prefactor_THz": 110.0, "log10_of_the_rate_per_second": {"r²SCAN": 6.0, "HSE06": 5.6, "DD-PBE0": 5.4, "HISS": 4.8, "HSE06, relaxed": 5.4}, "range_in_decades": 1.2, "H's_rate_over_D's": 2.0}}}]}, {"charge": "−1", "start": {"hydrogen_is": "H on metal", "hydrogen": [{"nearest_O_Å": 2.482, "its_metals": "Ga at 1.70 Å (4 O), In at 2.16 Å (5 O)", "Bader_charge_e": -0.47}]}, "search": "22 relaxations at neighbouring places, 14 NEBs and 25 saddles", "ionising": "It can give electrons to the conduction band, as it becomes a hydroxyl. In r²SCAN the lowest such way found has its top 1.19 eV over the start. That is only an upper bound, and has no rate, since the band lies well over its true edge at this k-point. That way is lower than any hop that was found at this charge, so in r²SCAN it would probably ionise first.", "hops": [{"hop": "H moves among the metals", "saddles_on_the_way": 2, "H_moves_Å": [2.77], "film's_change": {"furthest_move": "O by 2.54 Å", "move_over_0.5_Å": "4 O, 1 Ga and 1 In", "bonds_broken": "1 In–O and 2 Ga–O", "bonds_made": "3 In–O and 2 Zn–O"}, "saddle": {"its_unstable_mode_moves_most": "O", "hydrogen": [{"nearest_O_Å": 2.476, "its_metals": "Ga at 1.55 Å (3 O)", "Bader_charge_e": -0.39}], "moving_O's_metals": "Ga at 1.79 Å (3 O), In at 2.10 Å (6 O)", "atoms_within_3.5_Å_of_the_moving_O_xyz": "O 0.00 0.00 0.00; Ga -1.54 0.59 -0.69; In 0.33 -1.76 1.10; O 2.50 0.66 -0.85; Ga 1.25 1.26 -2.06; O 0.27 -0.45 2.75; H -1.53 0.71 -2.24; O 0.22 2.55 -1.22; O 1.43 -2.35 -0.75; O -2.85 -0.60 -0.12; O 2.47 -1.05 1.33; O -1.91 2.31 0.14; In 0.04 2.97 0.99; Ga 2.95 -1.14 -0.54; O 1.08 -0.14 -3.17; In 2.08 0.52 2.65; In 0.40 -2.15 -2.62; O -1.22 -3.16 0.75", "imaginary_wavenumber_cm⁻¹": 103}, "end": {"hydrogen_is": "H on metal", "hydrogen": [{"nearest_O_Å": 2.205, "its_metals": "Ga at 1.59 Å (3 O), Ga at 2.12 Å (4 O)", "Bader_charge_e": -0.42}]}, "end_over_the_start_eV": {"r²SCAN": 0.85, "HSE06": 0.7, "DD-PBE0": 0.64, "HISS": 0.45, "HSE06, relaxed": 0.7}, "barrier_eV": {"r²SCAN": 1.43, "HSE06": 1.24, "DD-PBE0": 1.17, "HISS": 0.91, "HSE06, relaxed": 1.25}, "barrier's_range_across_methods": {"eV": 0.52, "percent_of_their_mean": 44}, "zero-point_change_eV": 0.12, "rates": {"100 °C": {"prefactor_THz": 0.05, "log10_of_the_rate_per_second": {"r²SCAN": -8.6, "HSE06": -6.0, "DD-PBE0": -5.1, "HISS": -1.6, "HSE06, relaxed": -6.1}, "range_in_decades": 7.1, "H's_rate_over_D's": 0.8}, "250 °C": {"prefactor_THz": 0.11, "log10_of_the_rate_per_second": {"r²SCAN": -2.7, "HSE06": -0.9, "DD-PBE0": -0.2, "HISS": 2.3, "HSE06, relaxed": -1.0}, "range_in_decades": 5.0, "H's_rate_over_D's": 0.9}, "400 °C": {"prefactor_THz": 0.16, "log10_of_the_rate_per_second": {"r²SCAN": 0.5, "HSE06": 1.9, "DD-PBE0": 2.5, "HISS": 4.4, "HSE06, relaxed": 1.9}, "range_in_decades": 3.9, "H's_rate_over_D's": 0.9}}}, {"hop": "H moves among the metals", "saddles_on_the_way": 2, "H_moves_Å": [3.15], "film's_change": {"furthest_move": "O by 2.56 Å", "move_over_0.5_Å": "7 O, 1 Zn and 2 In", "bonds_broken": "2 In–O, 2 Ga–O and 1 Zn–O", "bonds_made": "4 In–O, 2 Ga–O and 2 Zn–O"}, "saddle": {"its_unstable_mode_moves_most": "H", "hydrogen": [{"nearest_O_Å": 2.07, "its_metals": "In at 1.70 Å (5 O), Ga at 1.88 Å (4 O)", "Bader_charge_e": -0.38}], "atoms_within_3.5_Å_of_the_moving_H_xyz": "H 0.00 0.00 0.00; In 1.24 0.49 -1.05; Ga -0.51 -1.68 0.66; O -1.58 -1.14 -0.70; O -0.62 -0.59 2.19; O 0.70 2.08 1.00; Zn -2.40 0.35 0.29; O 2.39 0.05 0.80; In 1.09 0.67 2.53; O 1.08 -2.47 1.03; O -0.07 0.98 -2.80; O -2.20 2.12 1.08; O 2.31 -0.87 -2.27; O -2.91 1.02 -1.42; Ga -1.85 0.55 -2.81; Ga -0.69 3.17 1.12", "imaginary_wavenumber_cm⁻¹": 104}, "end": {"hydrogen_is": "H on metal", "hydrogen": [{"nearest_O_Å": 2.421, "its_metals": "Ga at 1.68 Å (4 O), In at 1.88 Å (5 O)", "Bader_charge_e": -0.48}]}, "end_over_the_start_eV": {"r²SCAN": 1.63, "HSE06": 1.48, "DD-PBE0": 1.45, "HISS": 1.36, "HSE06, relaxed": 1.49}, "barrier_eV": {"r²SCAN": 2.28, "HSE06": 1.99, "DD-PBE0": 1.93, "HISS": 1.73, "HSE06, relaxed": 1.99}, "barrier's_range_across_methods": {"eV": 0.55, "percent_of_their_mean": 28}, "zero-point_change_eV": 0.12, "rates": {"100 °C": {"prefactor_THz": 0.43, "log10_of_the_rate_per_second": {"r²SCAN": -19.2, "HSE06": -15.3, "DD-PBE0": -14.5, "HISS": -11.7, "HSE06, relaxed": -15.2}, "range_in_decades": 7.5, "H's_rate_over_D's": 0.8}, "250 °C": {"prefactor_THz": 0.99, "log10_of_the_rate_per_second": {"r²SCAN": -10.0, "HSE06": -7.2, "DD-PBE0": -6.6, "HISS": -4.6, "HSE06, relaxed": -7.2}, "range_in_decades": 5.3, "H's_rate_over_D's": 0.9}, "400 °C": {"prefactor_THz": 1.5, "log10_of_the_rate_per_second": {"r²SCAN": -4.9, "HSE06": -2.8, "DD-PBE0": -2.3, "HISS": -0.8, "HSE06, relaxed": -2.7}, "range_in_decades": 4.2, "H's_rate_over_D's": 0.9}}}]}], "note_on_the_runs": "A run of rough relaxations has up to four, with the time of all and the steps of the longest.", "run_times": ["rough r²SCAN relaxations of a search, in our DFT code, 10 runs (175 atoms): 148 to 3,221 s each on 4 vCPUs (AMD EPYC, Intel Xeon).", "rough r²SCAN bands, with their saddles and descents, in our DFT code, 20 runs (175 atoms): 214 to 5,888 s each on 8 vCPUs (AMD EPYC, Intel Xeon).", "rough r²SCAN bands, with their saddles and descents, in our DFT code, 16 runs (175 atoms): 261 to 17,914 s each on 4 vCPUs (AMD EPYC, Intel Xeon).", "r²SCAN saddle search and single point, in our DFT code, 6 runs (175 atoms): 246 to 848 s each on 8 vCPUs (AMD EPYC, Intel Xeon).", "single points in HSE06, DD-PBE0, HISS, with the search for lower states, in our DFT code, 10 runs (175 atoms): 43 to 64 s each on one H100.", "HSE06 saddle search and single point, in our DFT code, 5 runs (175 atoms): 31 to 50 s each on one H100.", "r²SCAN relaxation and single point, in our DFT code, 5 runs (175 atoms): 192 to 689 s each on 8 vCPUs (AMD EPYC, Intel Xeon).", "HSE06 relaxation and single point, in our DFT code, 5 runs (175 atoms): 26 to 38 s each on one H100.", "the whole cell's rough r²SCAN force constants, by finite differences, in our DFT code, 7 runs (175 atoms): 199 to 258 s each on one H100."]}